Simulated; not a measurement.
{"series": "on several surfaces: CCTBA dissociates at its Co–C bond", "what_changes": "the surface", "about": "These values are gathered from the members' own records, and the series may have further members that aren't given here. A pair of members is compared in the methods that have both. The methods disagree on it if two put it in opposite orders, each by more than any stated margin, and it's otherwise too close to tell if one is within that margin. Signs are counted likewise. A percentage is null where the mean size is within the margin. Agreement between methods doesn't show that they're right.", "quantities": [{"quantity": "the barrier from the lowest earlier minimum on the surface to the saddle, in eV", "methods_and_checks": [{"for": ["bare Al(111)", "bare Cu(111)", "bare Ir(111)", "bare Mo(110)", "bare Pt(111)", "bare Rh(111)", "bare Ru(0001)", "bare Ta(110)", "bare TiN(100)", "bare W(110)", "bare cubic TaN(100), distorted"], "about": "Plane-wave PAW DFT on slabs in the DFT code, with no zero-point terms. A learned potential proposed the structures, r²SCAN+rVV10 converged them, and any other method is a single point on those. This sort of step missed our check against measurements. Against 10 barriers from the gas to the dissociation of H₂, CH₄ and NH₃ on elemental metals, derived from experiments, r²SCAN+rVV10 was off by 0.34 eV on average (55% of their mean size), and too low in 9. Of 24 differences over 0.3 eV between those cases, r²SCAN+rVV10 had the right sign in 24, and was off by 0.26 eV (35%) on average. Most of the references are for a rigid face, where ours relaxes. That of H₂ on Ru is on the way in from the gas, where ours is a later saddle. No precursor was checked. RPBE has no dispersion term, so can put a state that dispersion binds, as it does a large adsorbed molecule, far too high. The methods' agreement is therefore also counted without it."}, {"for": ["bare Co(0001)"], "about": "Plane-wave PAW DFT on slabs in the DFT code, with no zero-point terms. A learned potential proposed the structures, r²SCAN+rVV10 converged them, and any other method is a single point on those. This sort of step missed our check against measurements. Against 10 barriers from the gas to the dissociation of H₂, CH₄ and NH₃ on elemental metals, derived from experiments, r²SCAN+rVV10 was off by 0.34 eV on average (55% of their mean size), and too low in 9. Of 24 differences over 0.3 eV between those cases, r²SCAN+rVV10 had the right sign in 24, and was off by 0.26 eV (35%) on average. Most of the references are for a rigid face, where ours relaxes. That of H₂ on Ru is on the way in from the gas, where ours is a later saddle. No precursor was checked. The methods' agreement is therefore also counted without them."}, {"for": ["bare monoclinic HfO₂(-111)", "bare α-Al₂O₃(0001)"], "about": "Plane-wave PAW DFT on slabs in the DFT code, with no zero-point terms. A learned potential proposed the structures, r²SCAN+rVV10 converged them, and any other method is a single point on those. This sort of step missed our check against measurements. Against 2 measured activation energies of water's and methanol's sticking on Si(001), with zero-point terms added, r²SCAN+rVV10 was off by 0.45 eV on average (123% of their mean size), and too low in each. On the same structures the error was 0.27 eV (74%) in HSE06-D3(BJ), 0.33 eV (92%) in rev-vdW-DF2, 0.15 eV (40%) in RPBE. An apparent activation energy of sticking is only a rough measure of the saddle's energy from the gas. No precursor was checked. RPBE has no dispersion term, so can put a state that dispersion binds, as it does a large adsorbed molecule, far too high. The methods' agreement is therefore also counted without it."}], "members": [{"member": "bare Al(111)", "r²SCAN+rVV10": 0.82, "rev-vdW-DF2": 0.64, "RPBE": 1.59}, {"member": "bare Co(0001)", "note": "Its own record lists a doubt.", "r²SCAN+rVV10": 0.45, "rev-vdW-DF2": 0.46, "RPBE": 0.45}, {"member": "bare Cu(111)", "note": "Its own record lists a doubt.", "r²SCAN+rVV10": 0.22, "rev-vdW-DF2": 0.21, "RPBE": 0.17}, {"member": "bare Ir(111)", "note": "Its own record says why its value may be off, so it's left out here."}, {"member": "bare Mo(110)", "note": "Its own record lists a doubt. Its saddle is very loose, or another motion's.", "r²SCAN+rVV10": 0.54, "rev-vdW-DF2": 0.51, "RPBE": 0.34}, {"member": "bare Pt(111)", "note": "Its own record lists a doubt.", "r²SCAN+rVV10": 0.24, "rev-vdW-DF2": 0.27, "RPBE": 0.27}, {"member": "bare Rh(111)", "note": "Its own record lists a doubt.", "r²SCAN+rVV10": 0.09, "rev-vdW-DF2": 0.07, "RPBE": 0.02}, {"member": "bare Ru(0001)", "note": "A path with no barrier was found."}, {"member": "bare Ta(110)", "note": "Its own record lists a doubt.", "r²SCAN+rVV10": 0.22, "rev-vdW-DF2": 0.24, "RPBE": 0.15}, {"member": "bare TiN(100)", "note": "Its own record lists a doubt. The program warned of one of its states in RPBE.", "r²SCAN+rVV10": 0.88, "rev-vdW-DF2": 0.74, "RPBE": 0.64}, {"member": "bare W(110)", "note": "Its own record lists a doubt. Its path starts with a bond already parted, so its barrier may be only a later part's.", "r²SCAN+rVV10": 0.57, "rev-vdW-DF2": 0.51, "RPBE": 0.44}, {"member": "bare cubic TaN(100), distorted", "note": "No path was found."}, {"member": "bare monoclinic HfO₂(-111)", "note": "Its value was withheld."}, {"member": "bare α-Al₂O₃(0001)", "note": "Its own record lists a doubt. ", "r²SCAN+rVV10": 1.79, "HSE06-D3(BJ)": 1.73, "rev-vdW-DF2": 1.75, "RPBE": 2.21, "ωB97M-V": 1.64}], "agreement": {"margin": 0.03, "rev-vdW-DF2 against r²SCAN+rVV10": {"on_each_member's_sign": {"agree": 10, "disagree": 0}, "on_each_pair's_order": {"agree": 41, "disagree": 0, "too_close_to_tell": 4}, "mean_difference": -0.042, "mean_absolute_difference_as_percent_of_the_mean_size": 9.3, "mean_absolute_difference_in_changes_between_members_as_percent_of_their_mean_size": 14.4}, "RPBE against r²SCAN+rVV10": {"on_each_member's_sign": {"agree": 9, "disagree": 0, "too_close_to_tell": 1}, "on_each_pair's_order": {"agree": 38, "disagree": 2, "too_close_to_tell": 5}, "mean_difference": 0.046, "mean_absolute_difference_as_percent_of_the_mean_size": 34.0, "mean_absolute_difference_in_changes_between_members_as_percent_of_their_mean_size": 60.2}}}, {"quantity": "the largest rise on the whole way from the reactants to the products, any desorption included, in eV", "methods_and_checks": [{"for": ["bare Al(111)", "bare Cu(111)", "bare Ir(111)", "bare Mo(110)", "bare Pt(111)", "bare Rh(111)", "bare Ru(0001)", "bare Ta(110)", "bare TiN(100)", "bare W(110)", "bare cubic TaN(100), distorted"], "about": "Plane-wave PAW DFT on slabs in the DFT code, with no zero-point terms. A learned potential proposed the structures, r²SCAN+rVV10 converged them, and any other method is a single point on those. This sort of step missed our check against measurements. Against 10 barriers from the gas to the dissociation of H₂, CH₄ and NH₃ on elemental metals, derived from experiments, r²SCAN+rVV10 was off by 0.34 eV on average (55% of their mean size), and too low in 9. Of 24 differences over 0.3 eV between those cases, r²SCAN+rVV10 had the right sign in 24, and was off by 0.26 eV (35%) on average. Most of the references are for a rigid face, where ours relaxes. That of H₂ on Ru is on the way in from the gas, where ours is a later saddle. No precursor was checked. RPBE has no dispersion term, so can put a state that dispersion binds, as it does a large adsorbed molecule, far too high. The methods' agreement is therefore also counted without it."}, {"for": ["bare Co(0001)"], "about": "Plane-wave PAW DFT on slabs in the DFT code, with no zero-point terms. A learned potential proposed the structures, r²SCAN+rVV10 converged them, and any other method is a single point on those. This sort of step missed our check against measurements. Against 10 barriers from the gas to the dissociation of H₂, CH₄ and NH₃ on elemental metals, derived from experiments, r²SCAN+rVV10 was off by 0.34 eV on average (55% of their mean size), and too low in 9. Of 24 differences over 0.3 eV between those cases, r²SCAN+rVV10 had the right sign in 24, and was off by 0.26 eV (35%) on average. Most of the references are for a rigid face, where ours relaxes. That of H₂ on Ru is on the way in from the gas, where ours is a later saddle. No precursor was checked. The methods' agreement is therefore also counted without them."}, {"for": ["bare monoclinic HfO₂(-111)", "bare α-Al₂O₃(0001)"], "about": "Plane-wave PAW DFT on slabs in the DFT code, with no zero-point terms. A learned potential proposed the structures, r²SCAN+rVV10 converged them, and any other method is a single point on those. This sort of step missed our check against measurements. Against 2 measured activation energies of water's and methanol's sticking on Si(001), with zero-point terms added, r²SCAN+rVV10 was off by 0.45 eV on average (123% of their mean size), and too low in each. On the same structures the error was 0.27 eV (74%) in HSE06-D3(BJ), 0.33 eV (92%) in rev-vdW-DF2, 0.15 eV (40%) in RPBE. An apparent activation energy of sticking is only a rough measure of the saddle's energy from the gas. No precursor was checked. RPBE has no dispersion term, so can put a state that dispersion binds, as it does a large adsorbed molecule, far too high. The methods' agreement is therefore also counted without it."}], "members": [{"member": "bare Al(111)", "r²SCAN+rVV10": 0.82, "rev-vdW-DF2": 0.64, "RPBE": 1.87}, {"member": "bare Co(0001)", "note": "Its own record lists a doubt.", "r²SCAN+rVV10": 0.45, "rev-vdW-DF2": 0.46, "RPBE": 0.68}, {"member": "bare Cu(111)", "note": "Its own record lists a doubt.", "r²SCAN+rVV10": 0.22, "rev-vdW-DF2": 0.21, "RPBE": 2.58}, {"member": "bare Ir(111)", "note": "Its own record says why its value may be off, so it's left out here."}, {"member": "bare Mo(110)", "note": "Its own record lists a doubt. Its saddle is very loose, or another motion's.", "r²SCAN+rVV10": 0.54, "rev-vdW-DF2": 0.51, "RPBE": 0.34}, {"member": "bare Pt(111)", "note": "Its own record lists a doubt.", "r²SCAN+rVV10": 0.24, "rev-vdW-DF2": 0.27, "RPBE": 0.42}, {"member": "bare Rh(111)", "note": "Its own record lists a doubt.", "r²SCAN+rVV10": 0.09, "rev-vdW-DF2": 0.07, "RPBE": 0.02}, {"member": "bare Ru(0001)", "note": "No saddle was found.", "r²SCAN+rVV10": 0.0}, {"member": "bare Ta(110)", "note": "Its own record lists a doubt.", "r²SCAN+rVV10": 0.22, "rev-vdW-DF2": 0.24, "RPBE": 0.15}, {"member": "bare TiN(100)", "note": "Its own record lists a doubt. The program warned of one of its states in RPBE.", "r²SCAN+rVV10": 0.88, "rev-vdW-DF2": 0.74, "RPBE": 1.19}, {"member": "bare W(110)", "note": "Its own record lists a doubt. Its path starts with a bond already parted, so its barrier may be only a later part's.", "r²SCAN+rVV10": 0.57, "rev-vdW-DF2": 0.51, "RPBE": 0.44}, {"member": "bare cubic TaN(100), distorted", "note": "No path was found."}, {"member": "bare monoclinic HfO₂(-111)", "note": "Its value was withheld."}, {"member": "bare α-Al₂O₃(0001)", "note": "Its own record lists a doubt. ", "r²SCAN+rVV10": 1.79, "HSE06-D3(BJ)": 1.73, "rev-vdW-DF2": 1.75, "RPBE": 2.52, "ωB97M-V": 1.64}], "agreement": {"margin": 0.03, "rev-vdW-DF2 against r²SCAN+rVV10": {"on_each_member's_sign": {"agree": 10, "disagree": 0}, "on_each_pair's_order": {"agree": 41, "disagree": 0, "too_close_to_tell": 4}, "mean_difference": -0.042, "mean_absolute_difference_as_percent_of_the_mean_size": 9.3, "mean_absolute_difference_in_changes_between_members_as_percent_of_their_mean_size": 14.4}, "RPBE against r²SCAN+rVV10": {"on_each_member's_sign": {"agree": 9, "disagree": 0, "too_close_to_tell": 1}, "on_each_pair's_order": {"agree": 30, "disagree": 10, "too_close_to_tell": 5}, "mean_difference": 0.439, "mean_absolute_difference_as_percent_of_the_mean_size": 91.6, "mean_absolute_difference_in_changes_between_members_as_percent_of_their_mean_size": 152.0}}}, {"quantity": "the saddle's energy from the gas, in eV", "methods_and_checks": [{"for": ["bare Al(111)", "bare Cu(111)", "bare Ir(111)", "bare Mo(110)", "bare Pt(111)", "bare Rh(111)", "bare Ru(0001)", "bare Ta(110)", "bare TiN(100)", "bare W(110)", "bare cubic TaN(100), distorted"], "about": "Plane-wave PAW DFT on slabs in the DFT code, with no zero-point terms. A learned potential proposed the structures, r²SCAN+rVV10 converged them, and any other method is a single point on those. This sort of step missed our check against measurements. Against 10 barriers from the gas to the dissociation of H₂, CH₄ and NH₃ on elemental metals, derived from experiments, r²SCAN+rVV10 was off by 0.34 eV on average (55% of their mean size), and too low in 9. Of 24 differences over 0.3 eV between those cases, r²SCAN+rVV10 had the right sign in 24, and was off by 0.26 eV (35%) on average. Most of the references are for a rigid face, where ours relaxes. That of H₂ on Ru is on the way in from the gas, where ours is a later saddle. No precursor was checked. RPBE has no dispersion term, so can put a state that dispersion binds, as it does a large adsorbed molecule, far too high. The methods' agreement is therefore also counted without it."}, {"for": ["bare Co(0001)"], "about": "Plane-wave PAW DFT on slabs in the DFT code, with no zero-point terms. A learned potential proposed the structures, r²SCAN+rVV10 converged them, and any other method is a single point on those. This sort of step missed our check against measurements. Against 10 barriers from the gas to the dissociation of H₂, CH₄ and NH₃ on elemental metals, derived from experiments, r²SCAN+rVV10 was off by 0.34 eV on average (55% of their mean size), and too low in 9. Of 24 differences over 0.3 eV between those cases, r²SCAN+rVV10 had the right sign in 24, and was off by 0.26 eV (35%) on average. Most of the references are for a rigid face, where ours relaxes. That of H₂ on Ru is on the way in from the gas, where ours is a later saddle. No precursor was checked. The methods' agreement is therefore also counted without them."}, {"for": ["bare monoclinic HfO₂(-111)", "bare α-Al₂O₃(0001)"], "about": "Plane-wave PAW DFT on slabs in the DFT code, with no zero-point terms. A learned potential proposed the structures, r²SCAN+rVV10 converged them, and any other method is a single point on those. This sort of step missed our check against measurements. Against 2 measured activation energies of water's and methanol's sticking on Si(001), with zero-point terms added, r²SCAN+rVV10 was off by 0.45 eV on average (123% of their mean size), and too low in each. On the same structures the error was 0.27 eV (74%) in HSE06-D3(BJ), 0.33 eV (92%) in rev-vdW-DF2, 0.15 eV (40%) in RPBE. An apparent activation energy of sticking is only a rough measure of the saddle's energy from the gas. No precursor was checked. RPBE has no dispersion term, so can put a state that dispersion binds, as it does a large adsorbed molecule, far too high. The methods' agreement is therefore also counted without it."}], "members": [{"member": "bare Al(111)", "r²SCAN+rVV10": 0.06, "rev-vdW-DF2": -0.13, "RPBE": 1.87}, {"member": "bare Co(0001)", "note": "Its own record lists a doubt.", "r²SCAN+rVV10": -2.41, "rev-vdW-DF2": -2.23, "RPBE": 0.68}, {"member": "bare Cu(111)", "note": "Its own record lists a doubt.", "r²SCAN+rVV10": -1.17, "rev-vdW-DF2": -0.39, "RPBE": 2.58}, {"member": "bare Ir(111)", "note": "Its own record says why its value may be off, so it's left out here."}, {"member": "bare Mo(110)", "note": "Its own record lists a doubt. Its saddle is very loose, or another motion's.", "r²SCAN+rVV10": -5.47, "rev-vdW-DF2": -4.9, "RPBE": -1.77}, {"member": "bare Pt(111)", "note": "Its own record lists a doubt.", "r²SCAN+rVV10": -2.72, "rev-vdW-DF2": -2.05, "RPBE": 0.42}, {"member": "bare Rh(111)", "note": "Its own record lists a doubt.", "r²SCAN+rVV10": -4.87, "rev-vdW-DF2": -4.06, "RPBE": -0.75}, {"member": "bare Ru(0001)", "note": "A path with no barrier was found."}, {"member": "bare Ta(110)", "note": "Its own record lists a doubt. On a finer k-mesh, r²SCAN+rVV10 gives -10.1 eV.", "r²SCAN+rVV10": -10.12, "rev-vdW-DF2": -8.56, "RPBE": -5.15}, {"member": "bare TiN(100)", "note": "Its own record lists a doubt. The program warned of one of its states in RPBE.", "r²SCAN+rVV10": -1.98, "rev-vdW-DF2": -1.39, "RPBE": 1.19}, {"member": "bare W(110)", "note": "Its own record lists a doubt. Its path starts with a bond already parted, so its barrier may be only a later part's.", "r²SCAN+rVV10": -8.15, "rev-vdW-DF2": -7.19, "RPBE": -3.45}, {"member": "bare cubic TaN(100), distorted", "note": "No path was found."}, {"member": "bare monoclinic HfO₂(-111)", "note": "Its value was withheld."}, {"member": "bare α-Al₂O₃(0001)", "note": "Its own record lists a doubt. ", "r²SCAN+rVV10": 0.23, "HSE06-D3(BJ)": 0.07, "rev-vdW-DF2": 0.51, "RPBE": 2.26, "ωB97M-V": 0.12}], "agreement": {"margin": 0.03, "rev-vdW-DF2 against r²SCAN+rVV10": {"on_each_member's_sign": {"agree": 9, "disagree": 1}, "on_each_pair's_order": {"agree": 44, "disagree": 1}, "mean_difference": 0.621, "mean_absolute_difference_as_percent_of_the_mean_size": 17.7, "mean_absolute_difference_in_changes_between_members_as_percent_of_their_mean_size": 13.6}, "RPBE against r²SCAN+rVV10": {"on_each_member's_sign": {"agree": 6, "disagree": 4}, "on_each_pair's_order": {"agree": 43, "disagree": 2}, "mean_difference": 3.45, "mean_absolute_difference_as_percent_of_the_mean_size": 92.7, "mean_absolute_difference_in_changes_between_members_as_percent_of_their_mean_size": 30.2}}}, {"quantity": "the adsorption energy, in eV"}, {"quantity": "the reaction energy, in eV"}]}